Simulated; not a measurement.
{"formula": "KNa3TiO4", "space_group": "P-1", "property": "relaxed structure and formation energy", "method": {"name": "r²SCAN", "program": "dft", "known_error": "On oxides and halides in our tests, it missed measured formation enthalpies by 0.07 eV per atom and volumes by 1% on average. Its competing phases and elements may have used any of our builds. Put on one zero, their energies agreed within 0.13 meV per atom in nine of ten, but about one magnetic run in fifty ended in another state."}, "notes": ["A learned potential took the relaxation's first steps, and DFT finished it. No distortion of lower symmetry was looked for, except any that an order of spins or orbitals brings, so the crystal may be unstable against one.", "The hull is built from a list of measured and predicted phases of these elements, in the same method. Most of those were relaxed by a learned potential and then loosely by DFT, which in a few left the potential's cell as it was.", "In our tests the cohesive energies of 22 transition metals missed by 0.4 eV per atom on average, and a compound carries its elements' errors in proportion.", "A label such as K1 counts that element's sites, in the structure's order.", "The formation energy is relative to bcc K, bcc Na, ω-Ti (lower in r²SCAN than its usual form) and O₂ molecules.", "Our list of phases has no other structure of this formula, so none was compared.", "In a wide-gap oxide of Ti, V, Nb, Ta, Mo or W, the gap in r²SCAN is typically 0 to 15% below the measured edge of absorption, by our tests."], "structure": {"cell": {"a": 6.384, "b": 8.395, "c": 11.042, "alpha": 82.92, "beta": 76.47, "gamma": 79.51}, "sites": [["K", "2i", 0.0105, 0.1214, 0.1226], ["K", "2i", 0.0466, 0.3729, 0.3589], ["Na", "2i", 0.1857, 0.4421, 0.9007], ["Na", "2i", 0.1925, 0.9493, 0.3938], ["Na", "2i", 0.2047, 0.1708, 0.6419], ["Na", "2i", 0.4381, 0.0409, 0.8772], ["Na", "2i", 0.4588, 0.5707, 0.3759], ["Na", "2i", 0.4939, 0.3297, 0.1064], ["Ti", "2i", 0.1584, 0.7163, 0.147], ["Ti", "2i", 0.4168, 0.7842, 0.6404], ["O", "2i", 0.1216, 0.195, 0.8599], ["O", "2i", 0.1692, 0.7106, 0.311], ["O", "2i", 0.1732, 0.9168, 0.6052], ["O", "2i", 0.1999, 0.5146, 0.0904], ["O", "2i", 0.3138, 0.6222, 0.7511], ["O", "2i", 0.335, 0.8467, 0.0419], ["O", "2i", 0.4032, 0.3182, 0.4908], ["O", "2i", 0.4212, 0.1224, 0.2797]], "relaxed_in": "r²SCAN", "before_relaxation": {"source": "a guess, made by putting other elements into another crystal's structure, and relaxing or resizing it with learned potentials", "space_group": "P-1", "cell": {"a": 6.381, "b": 8.376, "c": 11.049, "alpha": 82.94, "beta": 76.35, "gamma": 79.46}, "sites": [["K", "2i", 0.0114, 0.1226, 0.122], ["K", "2i", 0.0448, 0.3753, 0.3608], ["Na", "2i", 0.1876, 0.4422, 0.9011], ["Na", "2i", 0.1915, 0.9497, 0.3939], ["Na", "2i", 0.2046, 0.1704, 0.6417], ["Na", "2i", 0.4384, 0.0421, 0.8767], ["Na", "2i", 0.4597, 0.5714, 0.3759], ["Na", "2i", 0.4922, 0.3278, 0.1075], ["Ti", "2i", 0.1582, 0.7153, 0.147], ["Ti", "2i", 0.417, 0.7837, 0.64], ["O", "2i", 0.1223, 0.1957, 0.8595], ["O", "2i", 0.1709, 0.7108, 0.3103], ["O", "2i", 0.1727, 0.9155, 0.6047], ["O", "2i", 0.1977, 0.5119, 0.0922], ["O", "2i", 0.3144, 0.6216, 0.7513], ["O", "2i", 0.3341, 0.8465, 0.0413], ["O", "2i", 0.4007, 0.3192, 0.491], ["O", "2i", 0.4225, 0.1205, 0.2808]]}}, "values": {"formation_energy_eV_per_atom": -2.302, "energy_above_hull_meV_per_atom": 5, "cohesive_energy_eV_per_atom": 4.54, "band_gap_eV": 4.03, "gap_is_direct": false, "least_direct_gap_eV": 4.07, "density_g_per_cm3": 2.59, "volume_Å3_per_atom": 15.66, "magnetic_order": "none", "dimensions_of_bonding": 3, "is_polar": false, "nearest_neighbours_Å": {"Ti–O": 1.82, "Na–O": 2.21, "K–O": 2.83}, "neighbours": {"K1": "7 O at 2.84 to 3.47 Å, 3 Ti (1 at 3.35, 1 at 3.36 and 1 at 3.44 Å) and 8 Na at 3.39 to 3.65 Å [2 more O at 3.67 to 3.75 Å]", "K2": "6 O at 2.83 to 3.06 Å [2 more O at 3.61 to 3.72 Å]", "Na1, Na3 and Na5": "4 O at 2.21 to 2.40 Å [NaO₄, with angles of 75 to 128°]", "Na2": "4 O at 2.29 to 2.40 Å [NaO₄, with angles of 97 to 120°]", "Na4": "4 O (1 at 2.23, 2 at 2.26 and 1 at 2.34 Å) [NaO₄, with angles of 100 to 119°]", "Na6": "5 O (4 at 2.23 to 2.44 and 1 at 2.91 Å)", "Ti1 and Ti2": "4 O at 1.82 to 1.83 Å [TiO₄ tetrahedron, angles 105 to 115°]", "O1, O3, O5 and O6": "1 Ti at 1.82 to 1.83 Å, 3 Na at 2.21 to 2.40 Å and 2 K at 2.83 to 3.13 Å", "O2 and O7": "1 Ti at 1.82 Å, 3 Na at 2.22 to 2.38 Å and 1 K at 2.92 to 3.03 Å", "O4": "1 Ti at 1.83 Å, 4 Na (3 at 2.23 to 2.40 and 1 at 2.91 Å) and 1 K at 3.06 Å", "O8": "1 Ti at 1.83 Å, 3 Na (1 at 2.26, 1 at 2.30 and 1 at 2.44 Å) and 2 K at 2.92 and 3.47 Å"}, "shortest_distances_of_other_pairs_Å": {"Na–Na": 2.94, "Na–Ti": 2.94, "K–K": 3.62}, "lowest_mixture_of_other_formulas": [{"formula": "Na4TiO4", "space_group": "P-1", "share_of_atoms": 0.667, "formation_energy_eV_per_atom": -2.313, "structure_is_from": "the Materials Project"}, {"formula": "K3NaTiO4", "space_group": "P2_1/c", "share_of_atoms": 0.333, "formation_energy_eV_per_atom": -2.296, "structure_is_by_analogy": true}], "energy_above_that_mixture_meV_per_atom": 5}, "notes_on_the_results": {"notes": ["Through its 4 to 5 O, each Na shares edges with 1 to 3 Na and 0 to 2 Ti, and corners with 4 to 6 Na (Na–O–Na 91 to 151°) and 1 to 4 Ti. Through its 4 O, Ti1 shares edges with 3 Na, and corners with 7 Na. Through its 4 O, Ti2 shares edges with 2 Na, and corners with 8 Na. That count leaves out K.", "The relaxed crystal is itself among the listed phases, one built by analogy with a form of CsNa₃TiO₄.", "No moments survive from a start with parallel spins.", "The band gap is indirect, from the zone-boundary point k = (0, 0.5, 0) to Γ. The least direct gap lies at Γ. Here k is in the reciprocal axes of the conventional cell."]}, "run_times": {"relaxation_and_ground_state": ["The learned potential PET-MAD, first guess at the structure, which DFT may not use (36 atoms): 12 s on 4 vCPUs (AMD EPYC).", "r²SCAN single point, 2 runs (36 atoms): 15 s (18 k-points, spin-polarised) and 42 s (72 k-points) on 16 vCPUs (Intel Xeon).", "r²SCAN relaxation (36 atoms, 18 k-points, 5 steps): 17 s on 16 vCPUs (Intel Xeon).", "r²SCAN single point with band energies, 2 runs (36 atoms, 18 k-points): 26 s (bands at 44 k-points) and 36 s (bands at 103 k-points) on 16 vCPUs (Intel Xeon).", "Together these used 37 vCPU-minutes."]}}